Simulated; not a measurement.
{"formula": "CdSe", "space_group": "P4_2/mnm", "property": "effective masses", "method": {"name": "r²SCAN+rVV10 without spin–orbit coupling or phonons, as the bare bands' conductivity masses, averaged over each edge's carriers at 300 K", "program": "The DFT code and BoltzTraP2 26.3.1", "known_error": "In our tests against HSE06 with spin–orbit coupling, r²SCAN's mean masses were 8% off for the electrons of 12 semiconductors and 13% off for the holes of nine, which were mostly too light."}, "notes": ["A carrier's mass is the harmonic mean over directions.", "The distance to the next band is the least at one k-point, among the states within 0.1 eV of the edge.", "Spin–orbit coupling splits a degenerate valence top, and can make the holes' density-of-states mass lighter.", "The remaining notes are on the crystal's structure and ground state.", "The gap in r²SCAN+rVV10 is typically 20 to 30% too narrow, by our tests."], "caution": "The crystal's structure or ground state is in some doubt; see the notes after the results.", "structure": {"cell": {"a": 7.388, "c": 4.371}, "sites": [["Cd", "4f", 0.1769, 0.1769, 0], ["Se", "4g", 0.1857, 0.8143, 0]], "relaxed_in": "r²SCAN+rVV10", "starting_structure": "a calculated one from the Alexandria database"}, "values": {"electron_mass_mₑ": 0.12, "electron_masses_by_direction_mₑ": {"in the ab plane": 0.12, "along c": 0.11}, "electron_density_of_states_mass_mₑ": 0.11, "effective_density_of_conduction_states_at_300_K_per_cm3": 9.5e+17, "conduction_bottom_at": "Γ", "distance_to_the_next_conduction_band_eV": 1.74, "hole_mass_mₑ": 1.3, "hole_masses_by_direction_mₑ": {"in the ab plane": 1.3, "along c": 1.2}, "hole_density_of_states_mass_mₑ": 2.1, "effective_density_of_valence_states_at_300_K_per_cm3": 7.5e+19, "valence_top_at": "Γ", "distance_to_the_next_valence_band_eV": 0.0}, "measured": ["Measured on CdSe (phase not stated): electron mass 0.13 m_e (300 K, zincblende and wurtzite not distinguished).", "Measured on CdSe (P63mc): electron mass 0.13 m_e (in the basal plane, polaron mass, B parallel to c, cyclotron resonance).", "Measured on CdSe (wurtzite, P63mc): electron mass 0.13 m_e (along c).", "Measured on CdSe (P63mc): electron mass 0.13 m_e (mean value).", "Measured on CdSe (wurtzite, P63mc): electron mass 0.13 m_e (in the basal plane, exciton Zeeman spectra).", "Measured on CdSe (phase not stated): electron mass 0.13 m_e (4 K).", "Measured on CdSe (P63mc): hole mass 0.6 m_e (density-of-states).", "Measured on CdSe (wurtzite, P63mc): hole mass 0.45 m_e (in the basal plane, A valence band).", "Measured on CdSe (hexagonal (C6v), P63mc): hole mass 1.1 m_e (single crystal, along c, A band).", "Measured on CdSe (P63mc): hole mass 0.6 m_e.", "Measured on CdSe (wurtzite, P63mc): hole mass 1.1 m_e (along c, A valence band).", "Measured on CdSe (P63mc): hole mass 0.45 m_e (in the basal plane)."], "ground_state": {"method": "r²SCAN+rVV10", "program": "dft", "energy_above_hull_meV_per_atom": 48, "magnetic_order": "none"}, "notes_on_the_results": {"notes": ["Two bands meet at the valence top.", "The remaining notes are on the crystal's structure and ground state.", "The crystal lies 48 meV per atom above another structure of this formula, a measured one (COD 9016056) in space group P6_3mc."]}, "run_times": {"this_property": ["r²SCAN+rVV10 single point with band energies, 4 runs (8 atoms, 54 k-points): from 7 s (bands at 1 k-point) to 17 s (bands at 71 k-points) on 4 vCPUs (AMD EPYC), summing to 53 s.", "r²SCAN+rVV10 single point with band energies, 3 runs (8 atoms, 54 k-points): from 10 s (bands at 95 k-points) to 15 s (bands at 320 k-points) on 16 vCPUs (AMD EPYC), summing to 38 s.", "BoltzTraP2, band interpolation and Boltzmann transport (8 atoms, 5 bands, 227 irreducible k-points): 6 s on 4 vCPUs (Intel Xeon).", "Together these used 14 vCPU-minutes."]}}